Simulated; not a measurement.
{"formula": "AgSbSe2F6", "space_group": "C2/c", "property": "elastic stiffness", "method": {"name": "r²SCAN, from the stresses under small strains with the atoms relaxed, at 0 K", "program": "dft", "known_error": "In our tests of r²SCAN on semiconductors and insulators without moments, the bulk modulus was typically 6% from the measured one (167 crystals), and the shear modulus 4%, mostly too high (57)."}, "notes": ["The values leave out spin–orbit coupling.", "The remaining notes are on the crystal's structure and ground state.", "r²SCAN puts Cu's and Ag's filled d levels too high, so such a compound's gap is typically 1 to 2 eV too narrow, and can close."], "caution": "Some of these results are doubtful; see the notes after them.", "values": {"bulk_modulus_GPa": null, "shear_modulus_GPa": null, "young_modulus_GPa": null, "poisson_ratio": null, "elastically_stable": null, "elastic_constants_GPa": null, "density_g_per_cm3": 4.57}, "structure": {"cell": {"a": 21.846, "b": 10.665, "c": 10.721, "beta": 118.8}, "sites": [["Ag", "4e", 0, 0.026, 0.25], ["Ag", "8f", 0.1686, 0.4756, 0.6555], ["Sb", "4c", 0.25, 0.25, 0], ["Sb", "4d", 0.25, 0.25, 0.5], ["Sb", "4e", 0, 0.4749, 0.25], ["Se", "8f", 0.0461, 0.1727, 0.6067], ["Se", "8f", 0.0673, 0.1616, 0.0873], ["Se", "8f", 0.1045, 0.0285, 0.5332], ["F", "4e", 0, 0.2974, 0.25], ["F", "4e", 0, 0.6524, 0.25], ["F", "8f", 0.0519, 0.4764, 0.4518], ["F", "8f", 0.0846, 0.474, 0.2407], ["F", "8f", 0.1653, 0.2874, 0.5024], ["F", "8f", 0.1694, 0.1514, 0.8953], ["F", "8f", 0.1931, 0.3803, 0.0102], ["F", "8f", 0.2056, 0.1182, 0.3692], ["F", "8f", 0.2251, 0.3644, 0.3469], ["F", "8f", 0.2397, 0.3202, 0.8277]], "relaxed_in": "r²SCAN", "starting_structure": "a measured one from the Crystallography Open Database"}, "ground_state": {"method": "r²SCAN", "program": "dft", "energy_above_hull_meV_per_atom": 0, "magnetic_order": "none"}, "notes_on_the_results": {"notes": ["A strain of about 1% moves atoms by up to 0.18 Å, too far for the stresses to be taken as linear in it, so there are no reliable elastic constants. The crystal is very soft along that motion, or unstable. Atoms of the site F10, counting that element's sites in the structure's order, move furthest, one of them roughly along [111], under the strain ε₅ = −1.5%, ε₆ = +1.5% (x along a and y in the plane of a and b).", "A linear fit to the stresses all the same gives, in GPa, C₁₁ = 21.5, C₁₂ = 14.4, C₁₃ = 9.3, C₂₂ = 20.5, C₂₃ = 14.4, C₃₃ = 34.3, C₄₄ = −0.2, C₅₅ = 8.5, C₆₆ = 0.8, C₁₅ = −3.1, C₂₅ = −3.9, C₃₅ = −1.1, C₄₆ = 2.0 (atoms relaxed under strains of about 1%, x along a and y in the plane of a and b). By those the crystal would be mechanically unstable, but such a fit can't show that it is. These numbers may be far off, and don't count as results."]}, "run_times": {"this_property": ["r²SCAN relaxation in a fixed cell for the elastic constants, 8 runs (60 atoms, 16 k-points): from 39 s (6 steps) to 3.3 min (8 steps) on 16 vCPUs, summing to 11 min."]}}